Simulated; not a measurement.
{"material": "amorphous La₇₁Si₂₉ oxide", "family": "amorphous high-κ oxides", "design": {"base": "La", "second": "Si", "second_percent": 29, "third": null, "third_percent": 0, "fourth": null, "fourth_percent": 0, "nitrogen": 0}, "nominal_atomic_percent": {"La": 26.84, "O": 62.19, "Si": 10.96}, "method": "One cell of this glass, which learned potentials quenched from the melt and DFT then relaxed. One cell's values scatter about the glass's. Springs kept the hot anions from pairing. So fast a quench leaves more disorder than a real glass has, and the composition may really crystallise or unmix. VASP then calculated the cells in r²SCAN+rVV10 at one k-point, without spin. A cell counts as relaxed if no force is over 0.15 eV/Å. A learned potential proposes how the ions follow a strain or a field, and directions in which it slides are pinned. That can leave one cell's modulus a fifth too high. The moduli are Voigt's averages, an upper bound. Neighbours are counted within 1.32 times the cation's usual distance to its three nearest anions, and their means are over the cations. The mean bond length averages each kind of bond's median. The formation energy is from the elements' crystals and molecules, whose runs had their own cutoff and k-meshes, with no correction. The electrons' responses are plain r²SCAN's. The spectrum is of independent electrons on a finer mesh, with the empty bands raised by HSE06's shift. Tauc's line is fitted where α is 30,000 to 200,000 per cm, and no gap is given where it ends well below the cells' lowest transitions. The index is at 633 nm, from ε∞ in a finite field, with that spectrum's dispersion.", "check_against_measurements": {"summary": "Against measurements on dense films and bulk glasses of oxides and oxynitrides, this method's mean error, and its root-mean-square error in a change, were: density 1% low and 5% (45 cases); Young's modulus 18% low and 21% (29 cases); index 1% high and 3% (34 cases); dielectric constant κ 3% low and 37% (76 cases); Tauc gap 13% low and 23% (31 cases, and 1 with no value). Over amorphous materials of all sorts, they were 1% high and 2% for 50 bond lengths, and 1% high and 13% for 53 coordination numbers. No formation energy or thermal conductivity was compared.", "properties": {"density": {"bar": "met", "least_change_taken_as_resolved": "12%"}, "Young's modulus": {"bar": "missed, with an error in a change of 21% (23% among films), against a bar of 11% and 64% for predicting no change", "least_change_taken_as_resolved": "26%"}, "refractive index": {"bar": "missed, with an error in a change of 4.1% among films, against a bar of 3.5% and 19% for predicting no change", "least_change_taken_as_resolved": "7%"}, "dielectric constant κ": {"bar": "missed, with an error in a change of 37% (45% among films), against a bar of 15% and 90% for predicting no change", "least_change_taken_as_resolved": "57%"}, "Tauc gap": {"bar": "missed, with an error in a change of 23%, against a bar of 9% and 39% for predicting no change", "least_change_taken_as_resolved": "26%"}, "mean bond length": {"bar": "missed, with an error in a change of 2.7% among films, against a bar of 2% and 22% for predicting no change", "least_change_taken_as_resolved": "4%"}, "mean coordination number": {"bar": "missed, with an error in a change of 13% (15% among films), against a bar of 10% and 69% for predicting no change", "least_change_taken_as_resolved": "17%"}}}, "known_limit": "In the comparison with measurements, five of nine films with much La or Zr had a calculated κ of 1.6 to 1.8 times the measured one, though two of LaLuO₃ had a third too little. So a rise in κ that comes from adding either may not be real.", "atoms_in_the_cell": {"La": 26, "O": 61, "Si": 11}, "density_g_per_cm3": 5.409, "youngs_modulus_gpa": 75.532, "mean_coordination": 6.189, "mean_bond_length_angstrom": 2.339, "formation_energy_ev_per_atom": -3.56, "static_dielectric_constant": 17.9, "refractive_index": 1.925, "tauc_gap_ev": 5.544, "bulk_modulus_gpa": 65.168, "shear_modulus_gpa": 28.899, "electronic_dielectric_constant": 3.613, "hse06_gap_between_levels_at_gamma_ev": 5.156, "failures": [], "structure_from_the_learned_potential": {"cubic_cell_side_angstrom": 11.503, "positions_angstrom": {"La": [[3.599, 10.46, 8.209], [0.159, 10.736, 10.357], [0.632, 0.06, 5.694], [0.55, 8.803, 2.776], [9.274, 9.144, 5.321], [9.028, 5.566, 6.613], [3.354, 6.437, 3.573], [6.059, 3.847, 4.092], [4.153, 5.897, 7.708], [8.238, 10.733, 8.383], [6.753, 3.082, 8.074], [4.379, 10.217, 2.981], [10.817, 2.382, 8.249], [0.786, 7.935, 6.946], [8.333, 6.555, 2.368], [3.092, 7.879, 0.018], [2.996, 2.344, 9.554], [4.832, 4.606, 0.147], [9.44, 2.85, 4.044], [0.64, 3.808, 0.579], [1.357, 4.248, 5.53], [8.86, 4.926, 10.48], [6.396, 0.541, 5.268], [8.798, 10.477, 1.937], [6.276, 1.273, 1.631], [2.99, 2.246, 2.752]], "O": [[8.07, 4.382, 2.835], [9.958, 7.671, 6.797], [11.432, 8.492, 9.327], [7.101, 5.888, 8.743], [6.949, 6.059, 11.34], [5.213, 3.191, 1.916], [3.367, 5.996, 1.183], [0.581, 3.957, 3.084], [10.356, 5.24, 4.515], [2.529, 6.417, 6.046], [10.49, 0.567, 3.41], [9.341, 1.0, 9.647], [0.921, 6.532, 3.544], [1.484, 11.291, 3.282], [2.505, 10.288, 10.703], [2.471, 1.924, 5.259], [4.826, 8.425, 7.457], [4.564, 10.424, 5.75], [4.869, 6.88, 9.978], [0.155, 9.306, 5.071], [6.737, 10.642, 3.031], [4.498, 0.309, 10.143], [0.586, 7.976, 0.293], [9.685, 8.586, 3.04], [9.128, 9.964, 10.701], [7.776, 8.557, 0.98], [9.076, 3.984, 8.452], [10.577, 5.633, 1.771], [5.131, 2.576, 6.048], [11.207, 2.443, 5.989], [10.072, 2.977, 11.148], [6.986, 0.89, 7.621], [2.819, 3.249, 0.245], [6.997, 9.675, 6.365], [8.539, 1.017, 0.734], [5.92, 6.258, 3.271], [2.865, 8.523, 2.398], [3.44, 4.226, 4.014], [3.777, 0.396, 1.187], [7.936, 3.607, 5.816], [7.861, 7.105, 4.833], [5.356, 8.184, 4.826], [3.559, 1.11, 7.518], [11.286, 10.73, 1.301], [4.689, 9.657, 0.427], [5.784, 5.768, 5.853], [1.606, 10.099, 7.374], [4.738, 0.962, 3.599], [0.74, 1.68, 1.557], [1.007, 3.811, 9.506], [7.265, 8.277, 9.858], [9.546, 7.393, 10.952], [9.871, 11.047, 6.849], [2.956, 3.611, 7.196], [7.42, 1.791, 3.613], [0.093, 5.304, 7.538], [11.324, 5.905, 10.186], [7.518, 2.81, 10.599], [0.924, 1.005, 9.247], [4.805, 3.882, 9.312], [2.117, 6.311, 9.028]], "Si": [[5.467, 9.146, 6.172], [3.88, 10.956, 11.375], [11.314, 5.406, 3.196], [6.478, 6.807, 9.932], [0.845, 5.327, 8.974], [0.252, 0.39, 2.375], [11.165, 7.519, 10.571], [8.846, 1.893, 10.926], [8.383, 8.582, 11.017], [3.566, 2.291, 6.406], [6.281, 6.825, 4.751]]}}, "structure_relaxed_by_dft": {"cubic_cell_side_angstrom": 11.455, "positions_angstrom": {"La": [[3.589, 10.415, 8.189], [0.14, 10.701, 10.316], [0.626, 0.055, 5.689], [0.565, 8.77, 2.749], [9.215, 9.104, 5.243], [8.875, 5.568, 6.564], [3.33, 6.397, 3.545], [6.064, 3.807, 4.067], [4.141, 5.866, 7.665], [8.249, 10.635, 8.332], [6.718, 2.991, 8.061], [4.472, 10.121, 2.979], [10.77, 2.435, 8.215], [0.755, 7.89, 6.906], [8.284, 6.566, 2.3], [3.059, 7.857, 0.01], [2.964, 2.31, 9.52], [4.777, 4.613, 0.125], [9.448, 2.824, 4.035], [0.654, 3.843, 0.584], [1.351, 4.235, 5.502], [8.792, 4.922, 10.424], [6.452, 0.518, 5.24], [8.762, 10.482, 2.009], [6.266, 1.315, 1.549], [2.985, 2.186, 2.743]], "O": [[8.046, 4.392, 2.864], [9.872, 7.627, 6.754], [11.314, 8.477, 9.29], [7.039, 5.913, 8.692], [6.913, 6.086, 11.303], [5.234, 3.195, 1.865], [3.218, 5.934, 1.14], [0.531, 3.932, 3.087], [10.289, 5.226, 4.532], [2.534, 6.38, 6.006], [10.447, 0.543, 3.416], [9.304, 1.018, 9.556], [0.91, 6.504, 3.567], [1.504, 11.278, 3.277], [2.511, 10.257, 10.671], [2.472, 1.909, 5.211], [4.766, 8.381, 7.448], [4.582, 10.395, 5.727], [4.811, 6.872, 9.957], [0.158, 9.256, 5.034], [6.82, 10.425, 3.292], [4.527, 0.312, 10.108], [0.576, 7.979, 0.292], [9.673, 8.54, 2.976], [9.099, 9.962, 10.652], [7.675, 8.615, 0.996], [9.0, 3.997, 8.405], [10.521, 5.649, 1.763], [5.13, 2.546, 6.021], [11.172, 2.425, 5.958], [10.045, 2.988, 11.085], [6.917, 0.81, 7.628], [2.815, 3.191, 0.249], [6.989, 9.56, 6.39], [8.53, 0.984, 0.698], [5.857, 6.214, 3.226], [2.896, 8.477, 2.404], [3.446, 4.189, 3.988], [3.809, 0.388, 1.199], [7.912, 3.462, 5.791], [7.83, 7.096, 4.733], [5.295, 8.12, 4.824], [3.529, 1.092, 7.482], [11.241, 10.688, 1.297], [4.71, 9.6, 0.435], [5.852, 5.717, 5.838], [1.588, 10.038, 7.369], [4.812, 0.95, 3.556], [0.72, 1.703, 1.554], [1.038, 3.825, 9.496], [7.199, 8.31, 9.818], [9.456, 7.384, 10.962], [9.817, 11.003, 6.737], [2.948, 3.599, 7.157], [7.473, 1.711, 3.489], [0.089, 5.271, 7.51], [11.244, 5.896, 10.156], [7.475, 2.794, 10.58], [0.904, 1.015, 9.189], [4.779, 3.865, 9.283], [2.095, 6.347, 8.986]], "Si": [[5.443, 9.09, 6.168], [3.901, 10.904, 11.335], [11.233, 5.399, 3.202], [6.427, 6.829, 9.891], [0.839, 5.334, 8.948], [0.258, 0.397, 2.367], [11.072, 7.511, 10.549], [8.831, 1.89, 10.862], [8.312, 8.608, 10.995], [3.56, 2.274, 6.368], [6.253, 6.787, 4.697]]}}, "run_times": ["melt and quench on the learned potential PET-MAD-S 1.6 (with VASP's single points, to correct its pressure), 6 runs (98 to 103 atoms): 5,985 to 9,061 s each on 4 vCPUs (AMD EPYC, Intel Xeon).", "r²SCAN+rVV10 relaxation in VASP, 6 runs (98 to 103 atoms): 505 to 1,500 s each on 16 vCPUs (AMD EPYC, Intel Xeon).", "r²SCAN response to a field in VASP, 4 runs (98 to 103 atoms): 2,466 to 3,856 s each on 16 vCPUs (AMD EPYC, Intel Xeon).", "r²SCAN+rVV10 force constants in VASP, 4 runs (98 to 103 atoms): 580 to 3,560 s each on 16 vCPUs (AMD EPYC, Intel Xeon).", "r²SCAN+rVV10 elastic constants in VASP, 6 runs (98 to 103 atoms): 1,673 to 3,250 s each on 16 vCPUs (AMD EPYC, Intel Xeon).", "HSE06 levels in VASP, 4 runs (98 to 103 atoms): 325 to 555 s each on 16 vCPUs (AMD EPYC, Intel Xeon).", "r²SCAN optical spectrum in VASP, 4 runs (98 to 103 atoms): 952 to 1,930 s each on 16 vCPUs (AMD EPYC)."]}